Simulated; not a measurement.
{"formula": "Ge3O4", "space_group": "P4_2/mbc", "property": "point defect", "of": {"defect": "C on O's site", "site": ["O", "8h", 0.1023, 0.6203, 0]}, "method": {"name": "DD-RSH-CAM supercell at one k-point, with the atoms held where r²SCAN left them after a search in PBEsol, and corrected for its size", "program": "VASP 6.6.1, with our DFT code for the band gap and the permittivities, and pydefect 0.10.1 for the correction", "known_error": "Four deep acceptors' levels were 0.4 to 1.2 eV deeper than measured."}, "notes": ["VASP then ran DD-RSH-CAM on four of the defect's structures and on the perfect cell, with the atoms held. Those are the states that were stable in r²SCAN or might become so, and the hybrid hasn't tested any other charge. The valence-band top is the perfect cell's highest level, moved by r²SCAN's step from its k-point to the true top, and the gap of 3.9 eV is DD-RSH-CAM's by our DFT code. DD-RSH-CAM's share of exact exchange falls from 100% at short range to 21% at long range, which is the inverse of the crystal's electronic permittivity, and is half way between at 0.4 Å.", "Only the nearest neighbours are listed, so longer bonds may be left out.", "In our tests on nine oxides of Zn, Cd or main-group metals, DD-RSH-CAM's gap was always wider than the measured one, by 0.7 eV on average. So this gap may be too wide, and levels may lie nearer one edge or both than is given.", "The remaining notes are on the crystal's structure and ground state.", "The gap in r²SCAN is typically 20 to 30% too narrow, by our tests."], "caution": "Some of these results are doubtful; see the notes after them.", "values": {"host_band_gap_eV": 3.87, "stable_charges": [0, -1, -2], "further_charges_may_be_stable": true, "transition_levels": [{"charges": "0/-1", "above_valence_band_eV": 1.35, "below_conduction_band_eV": 2.52}, {"charges": "-1/-2", "above_valence_band_eV": 1.86, "below_conduction_band_eV": 2.01}]}, "structure": {"cell": {"a": 8.042, "c": 5.641}, "sites": [["Ge", "4d", 0, 0.5, 0.25], ["Ge", "8h", 0.148, 0.1674, 0], ["O", "8g", 0.3317, 0.8317, 0.25], ["O", "8h", 0.1023, 0.6203, 0]], "relaxed_in": "r²SCAN", "starting_structure": "a guess, made by putting other elements into another crystal's structure, and relaxing or resizing it with learned potentials"}, "ground_state": {"method": "r²SCAN", "program": "our DFT code", "energy_above_hull_meV_per_atom": 100, "magnetic_order": "none"}, "notes_on_the_results": {"notes": ["Charges from +2 to −2 were calculated, in a supercell of 56 atoms whose images lie 9.8 Å apart. There, at one mean-value k-point, away from Γ, VASP relaxed 15 defect structures with PBEsol, and then, with r²SCAN, the best at each charge that the defect held. A relaxation stops, often at its first step in the second functional, once it is predicted to gain under 4 meV more in the first or 8 meV in the second, and that gain is counted. One that runs out of steps may have up to 50 meV left. The size correction (after Kumagai and Oba) uses a static permittivity of 12.1 to 15.7 by axis. Of two sites it is on the one that is lowest at a charge of −2, by 1.15 eV in PBEsol. Its other charges were started only there, and on another site its levels may differ.", "As the Fermi level rises through the gap, the defect's charge goes from 0 to −1, then −2. (0/−1) lies 1.35 eV above the valence-band top and 2.52 eV below the conduction-band bottom. (−1/−2) lies 1.86 eV above the valence-band top and 2.01 eV below the conduction-band bottom. No positive state was found to be stable in the gap.", "Counting from the valence-band top, the study from r²SCAN's energies, in HSE06's gap of 3.2 eV, has (0/−1) unsettled at 0.70 eV; (−1/−2) at 1.58 eV. That puts (−1/−2) 1.59 eV below HSE06's conduction-band bottom. That study's energy at a charge of −1 isn't plain r²SCAN's, whose self-interaction tends to spread a carrier. The trapped hole's energy is taken from its orbital, as calculated in the same structure without that carrier.", "At a charge of −2, it has 4 Ge at 1.93 to 2.06 Å, where O had 3 Ge at 1.90 to 2.04 Å. At a charge of −1, with one unpaired electron and 60% of the atoms' spin on one Ge and one C, it has 4 Ge at 1.90 to 2.15 Å, where O had 3 Ge at 1.90 to 2.04 Å. At a charge of 0, it has 4 Ge at 1.99 to 2.05 Å, where O had 3 Ge at 1.90 to 2.04 Å, and lies 0.4 Å off the site.", "At a charge of 0, DD-RSH-CAM leaves a force of 0.7 eV/Å, net of any in the perfect cell, on an atom, so that state might gain up to some tenths of an eV by relaxing. With self-interaction taken out, the study in r²SCAN traps a hole 1.58 eV from the valence-band top, at a charge of −1. Methods can differ by half an eV or more on such a carrier, even on one structure.", "At a charge of +1, r²SCAN's own state would be stable. It is left out, since this method can't put a further hole's energy on the same footing as the trapped first one's, so the defect may well turn positive.", "The remaining notes are on the crystal's structure and ground state.", "The crystal's relaxation began in space group Pbam with 28 atoms in the primitive cell, and ended within 0.03 Å of the higher symmetry of space group P4_2/mbc.", "Learned potentials relaxed some other structures of this formula and put them higher, and DFT didn't calculate them, so one may still be lower."]}, "run_times": {"this_property": ["Our DFT code, r²SCAN DFPT permittivity and Born charges with their ground state (28 atoms, 48 k-points, further k-points of its own for the field's response): 26 s on 16 vCPUs (AMD EPYC).", "Our DFT code, RPA@r²SCAN dielectric matrix at one q-point with its ground state (28 atoms, 2 k-points, 1,522 empty bands, 150 eV screening cutoff): 68 s on 16 vCPUs (Intel Xeon).", "Our DFT code, DD-RSH-CAM single point (28 atoms, 36 k-points): 1.9 min on 16 vCPUs (Intel Xeon).", "Our DFT code, DD-RSH-CAM's screened stand-in single point with band energies (28 atoms, 36 k-points, bands at 1 k-point): 2.3 min on 16 vCPUs (Intel Xeon).", "Our DFT code, r²SCAN single point (28 atoms, 24 k-points): 12 s on 4 vCPUs (Intel Xeon).", "Our DFT code, HSE06 single point with band energies (28 atoms, 36 k-points, bands at 1 k-point): 1.7 min on 16 vCPUs (Intel Xeon).", "Our DFT code, r²SCAN single point with band energies (28 atoms, 54 k-points, bands at 4 k-points): 13 s on 4 vCPUs (Intel Xeon).", "Our DFT code, r²SCAN DFPT Γ-point phonons, permittivity and Born charges with their ground state (28 atoms, 48 k-points, further k-points of its own for the field's response): 97 s on 16 vCPUs (AMD EPYC).", "pydefect, finite-size charge corrections, 32 runs: 2 to 5 s each on 4 vCPUs (AMD EPYC), summing to 87 s.", "Its runs, timed or not, include those on the perfect crystal, and the semilocal search for the defect's structures."]}}